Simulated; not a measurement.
{"film": "hydrogenated amorphous silicon carbonitride (SiCN:H) with 21% H", "guest": "Pd", "charge": "0", "method": "Plane-wave PAW DFT in our DFT code, at Γ, in fixed periodic cells with one added atom of the guest. Many starts were proposed by a learned potential, and r²SCAN found every structure here, with a cutoff of 330 eV, coarse grids and a held total spin. Energies are single points at those structures, with a free spin and the program's search for lower electronic states, in r²SCAN, r²SCAN+rVV10 and PBEsol at 570 eV, and in HSE06 and DD-PBE0 at 510 eV. (The cutoffs are smooth, and the program's warnings quote their upper ends, 10% higher.) Another method may prefer another site, spin or path than r²SCAN's. DD-PBE0 is PBE0 with 1/ε∞ of exact exchange, here 0.23. A full shell with a wide gap was tested for a magnetic state only in r²SCAN. There is no spin–orbit coupling, and no thermal or zero-point term. A cell's highest filled and lowest empty Kohn–Sham levels are given where they lie at the guest, shifted for its images, which can put them outside the gap.", "cells": "The film is modelled by 5 periodic cells, with no surface, which were chosen from 12 for a low energy and a wide gap. Each was built from chosen groups, with no dangling bond, by Wooten, Winer and Weaire's bond switching on our own rough springs, at a chosen 2.35 g/cm³, so its chemistry is assumed, and a deposited film has more defects. The learned potential PET-MAD-S 1.6 then relaxed each, with or without a brief anneal, and kept whichever of 60 or more local disturbances lowered it, and r²SCAN+rVV10 relaxed it to zero stress. This record uses 2 of them. Once relaxed, the first has one twofold N.", "check_against_measurements": "This film and charge haven't been checked. In the method's main check, which it missed, singly charged ions' barriers in SiO₂ and As₂Se₃ were about a quarter too low. Six looser comparisons were from 56% too low to 31% too high, and four disputed or doubtful measurements were missed by factors of 2 to 9.", "known_errors": "Cells' barriers scatter by a median 21% of their mean. A missed chain leaves a barrier too high, and a missed site too low. Searched twice as hard from another seed, 11 barriers under 2.8 eV moved by a mean of 7% (37% at worst). Higher ones are usually too high: 11 moved by a mean of 12% (39% at worst), mostly downwards. The RPA, at r²SCAN's structures, differed from 113 full shells' barriers by a mean of 4%, and VASP's r²SCAN from 14 barriers by 1%. In cells four times as large, 9 barriers at charge +1 moved by a mean of 1.4%, and 3 other saddles weren't found again. Real films have rarer and deeper traps, and other defects, than a few small cells do.", "film_alone": {"atoms_in_a_cell": {"Si": 46, "N": 32, "C": 26, "H": 28}, "density_g_per_cm3": 2.51, "r²SCAN_permittivity_at_Γ_as_a_median_of_three_cells": {"static": 7.48, "optical": 4.29}, "gap_at_Γ_eV": {"r²SCAN": 3.16, "r²SCAN+rVV10": 3.14, "PBEsol": 2.68, "HSE06": 3.91, "DD-PBE0": 4.5}, "flaws_summed_over_these_cells": {"N with 2 bonds": 1, "C with 5 bonds": 1, "Si with 5 bonds": 1, "N with 4 bonds": 1}}, "definitions": "A cell's barrier is the highest top on the lowest chain of hops found that takes the guest from its lowest site to a site at least 10 Å away, and counts from the lowest site. The search, in r²SCAN, pulled the guest from the low sites in many directions, ran elastic bands between some of them, converged the saddles that mattered, and relaxed to both sides of each. The other methods were run only at the first site and r²SCAN's one or two highest tops, so they can miss their own highest. It's that atom's own barrier, with no field and no other defect. The charge is the whole cell's, and the barrier has no correction for its images. The film's strain energy is that of its atoms as they stand, with the guest taken away, over the untouched film. Its lasting change compares the last site with the first, each emptied and relaxed. Two of the film's atoms count as bonded up to 0.33 Å over their covalent radii's sum, unless both are Si, Ge, B or P and they share two or more N, O or C neighbours. A bond is listed as broken or made only if their distance also changes by over 0.5 Å, and a metal's contacts with metals, Si or Ge aren't listed.", "this_charge's_mean_energy_over_the_stablest_at_mid-gap_eV": {"r²SCAN": 0.0, "HSE06": 0.0}, "mean_barrier_eV": {"r²SCAN": 2.68, "r²SCAN+rVV10": 2.69, "PBEsol": 2.61, "HSE06": 2.48, "DD-PBE0": 2.48}, "methods_spread_percent_of_r²SCAN's": 8, "methods_agree_on_the_cells'_order": true, "rates": {"about": "log₁₀ of the rate a second of such a move, from each method's mean barrier, with an assumed prefactor of 10¹³ a second, no field, and the film and the charge unchanged. An error of 0.2 eV is 1.5 powers of ten at 400 °C.", "100 °C": {"r²SCAN": -23.2, "r²SCAN+rVV10": -23.3, "PBEsol": -22.3, "HSE06": -20.5, "DD-PBE0": -20.5, "r²SCAN's_slowest_and_fastest_cells": [-32.6, -13.8]}, "400 °C": {"r²SCAN": -7.1, "r²SCAN+rVV10": -7.1, "PBEsol": -6.5, "HSE06": -5.6, "DD-PBE0": -5.6, "r²SCAN's_slowest_and_fastest_cells": [-12.3, -1.8]}}, "by_cell": {"cell 1": {"search": "149 pulls and 15 bands met 80 sites and 16 converged saddles, in 6,878 force calls, of which the last 3,946 gained little or nothing.", "barrier_eV": {"r²SCAN": 1.98, "r²SCAN+rVV10": 2.03, "PBEsol": 2.14, "HSE06": 1.79, "DD-PBE0": 1.78}, "r²SCAN": {"lowest_site": {"film's_bonds_changed": {"broken": {"Si–H": 1, "Si–C": 2, "Si–N": 1}, "made": {"Si–C": 1, "Si–N": 2, "Si–H": 1}}, "neighbours_Å": "C 2.13, N 2.16, Si 2.29, Si 2.32, N 2.40", "guest's_Bader_charge_e": -0.5, "cell's_moment_μB": 0, "lowest_empty_level": {"over_the_film's_valence_edge_eV": 2.31, "share_on_the_guest": 0.28}, "film's_strain_energy_eV": 0.98, "atoms_within_3.6_Å_of_the_guest_xyz": "C 1.42 -0.72 1.42; N -2.12 0.34 -0.26; Si 2.19 0.52 -0.42; Si 0.18 1.61 -1.66; N -1.01 -2.02 0.80; Si -0.01 -1.55 2.10; H -2.48 1.03 0.38; N -0.91 0.57 -2.57; Si -2.48 -1.28 0.41; H 1.77 -0.90 -2.35; Si 2.31 -2.13 0.65; C 2.02 1.50 -2.06; N 3.07 -1.01 -0.43; N -1.07 -0.59 3.05; Si -2.70 0.83 -1.88; H 2.26 2.38 1.10; C 2.97 1.60 0.83; N 1.36 -3.25 -0.35; Si 2.86 0.25 2.07; C -0.50 3.32 -1.19"}, "highest_top": {"distance_from_the_lowest_site_Å": 5.6, "film's_bonds_changed_since_then": {"broken": {"Si–N": 1}, "made": {"Si–C": 1, "Si–N": 1}}, "neighbours_Å": "H 1.87, H 1.91, H 2.15, H 2.30, N 2.69", "guest's_Bader_charge_e": 0.04, "cell's_moment_μB": 0, "highest_filled_level": {"over_the_film's_valence_edge_eV": 0.88, "share_on_the_guest": 0.66}, "film's_strain_energy_eV": -0.89, "atoms_within_3.6_Å_of_the_guest_xyz": "H 1.72 0.24 -0.70; H -1.57 -0.99 -0.44; H 0.84 -1.89 -0.57; H -1.48 1.58 0.79; H -0.57 1.06 -2.08; H 0.41 2.53 0.21; N 1.58 -1.35 1.71; H 2.38 -1.14 1.15; N 1.32 2.49 0.67; Si 2.44 1.54 -0.32; C -2.71 -0.96 -0.52; H -3.00 0.07 -0.30; Si -1.49 1.59 2.29; C -0.58 0.23 3.19; Si 1.10 -0.48 3.09; C -0.09 1.52 -2.96; Si 0.70 -3.35 -0.27; H 0.65 2.24 -2.59; H 1.62 -2.22 -2.33"}, "hops": [{"top_eV": 1.79, "neighbours_at_the_top_Å": "H 1.59, H 1.77, H 2.23", "next_site_eV": 1.18, "neighbours_there_Å": "H 1.53, H 1.74, N 2.20, Si 2.27", "guest_moves_Å": 4.2, "film's_largest_move_Å": 1.2, "lesser_sites_passed": 1}, {"top_eV": 1.6, "neighbours_at_the_top_Å": "H 1.60, H 1.78", "next_site_eV": 1.44, "neighbours_there_Å": "H 1.70, H 2.03, H 2.08, Si 2.58", "guest_moves_Å": 1.4, "film's_largest_move_Å": 1.4}, {"top_eV": 1.98, "neighbours_at_the_top_Å": "H 1.87, H 1.91, H 2.15, H 2.30, N 2.69", "next_site_eV": 1.12, "neighbours_there_Å": "H 1.57, H 1.97, H 2.11, Si 2.26", "guest_moves_Å": 3.3, "film's_largest_move_Å": 1.0, "lesser_sites_passed": 1}, {"top_eV": 1.73, "neighbours_at_the_top_Å": "H 1.57, H 2.02, H 2.17", "next_site_eV": 0.86, "neighbours_there_Å": "H 1.62, N 2.20", "guest_moves_Å": 1.8, "film's_largest_move_Å": 1.3}, {"top_eV": 1.76, "neighbours_at_the_top_Å": "N 2.23, Si 2.28, N 2.56, N 2.59", "next_site_eV": 1.67, "neighbours_there_Å": "N 2.04, Si 2.21, N 2.55", "guest_moves_Å": 1.9, "film's_largest_move_Å": 0.6, "lesser_sites_passed": 1}], "film's_bonds_changed_at_the_end": {"broken": {"Si–N": 2}, "made": {"Si–N": 1}}, "lasting_change_in_the_film_eV": -0.06}}, "cell 2": {"search": "15 paths that a learned potential proposed, 788 pulls (92 of them drawing together atoms of the film that had lost a bond) and 17 bands met 170 sites and 61 converged saddles, in 29,493 force calls, of which the last 7,119 gained little or nothing. It had gone on from a lower site that was found after it first ended.", "barrier_eV": {"r²SCAN": 3.38, "r²SCAN+rVV10": 3.36, "PBEsol": 3.09, "HSE06": 3.17, "DD-PBE0": 3.17}, "r²SCAN": {"lowest_site": {"film's_bonds_changed": {"broken": {"Si–N": 2, "Si–C": 1, "Si–H": 1}, "made": {"N–H": 1}}, "neighbours_Å": "Si 2.37, Si 2.37, Si 2.39, C 2.40", "guest's_Bader_charge_e": -0.58, "cell's_moment_μB": 0, "highest_filled_level": {"over_the_film's_valence_edge_eV": 0.47, "share_on_the_guest": 0.2}, "lowest_empty_level": {"over_the_film's_valence_edge_eV": 1.94, "share_on_the_guest": 0.25}, "film's_strain_energy_eV": 1.43, "atoms_within_3.6_Å_of_the_guest_xyz": "Si 2.25 -0.66 -0.39; Si -1.13 -1.33 1.61; Si -1.04 0.20 -2.15; C 1.69 -1.18 1.22; H -2.00 1.33 1.09; H 0.32 0.49 2.74; N 0.74 0.22 -2.80; N 0.11 -3.10 -0.29; H -3.06 0.72 -0.16; H 1.43 2.14 2.01; Si 0.95 -2.88 1.26; H -0.26 2.25 2.45; C -2.94 1.50 0.57; N 2.27 -1.93 -1.54; H 1.45 3.02 -0.71; N -2.43 -2.35 0.85; N -1.63 -1.37 -2.78; C 3.37 0.78 -0.59"}, "highest_top": {"distance_from_the_lowest_site_Å": 4.1, "film's_bonds_changed_since_then": {"broken": {"Si–C": 1, "N–H": 1}, "made": {"Si–N": 2, "Si–C": 1, "Si–H": 1}}, "neighbours_Å": "H 1.81, N 2.16, C 2.23, Si 2.39", "guest's_Bader_charge_e": -0.05, "cell's_moment_μB": 0, "highest_filled_level": {"over_the_film's_valence_edge_eV": 0.65, "share_on_the_guest": 0.4}, "film's_strain_energy_eV": 1.27, "atoms_within_3.6_Å_of_the_guest_xyz": "H 1.39 0.69 0.93; N -0.89 -1.89 -0.57; C -1.92 0.66 0.91; Si -0.20 2.38 -0.08; C 1.31 1.84 0.92; H 0.80 1.31 -2.01; Si -2.40 -1.04 0.07; Si 0.66 -2.61 0.15; C 0.04 2.11 -2.01; H -2.27 0.05 -1.94; Si -1.44 0.34 2.63; H 0.45 -2.61 1.60; Si -0.98 -1.86 -2.33; C -1.75 -0.25 -2.85; H -1.48 -2.25 2.22; H 2.15 2.19 -1.74; N 2.55 -2.49 0.05; N 0.02 0.84 3.47; H 3.15 0.23 1.71"}, "hops": [{"top_eV": 1.86, "neighbours_at_the_top_Å": "H 1.75, Si 2.39, C 2.41, Si 2.42", "next_site_eV": 0.13, "neighbours_there_Å": "H 1.77, C 2.21, Si 2.34, Si 2.41", "guest_moves_Å": 0.3, "film's_largest_move_Å": 3.3, "lesser_sites_passed": 1}, {"top_eV": 2.28, "neighbours_at_the_top_Å": "N 2.02, Si 2.37, Si 2.38", "next_site_eV": 1.95, "neighbours_there_Å": "N 2.00, H 2.18, Si 2.29", "guest_moves_Å": 2.1, "film's_largest_move_Å": 2.0}, {"top_eV": 3.38, "neighbours_at_the_top_Å": "H 1.81, N 2.16, C 2.23, Si 2.39", "next_site_eV": 2.59, "neighbours_there_Å": "Si 2.11, C 2.14, C 2.15, H 2.17", "guest_moves_Å": 4.1, "film's_largest_move_Å": 1.6, "lesser_sites_passed": 2}, {"top_eV": 3.27, "neighbours_at_the_top_Å": "Si 2.16, C 2.16, H 2.17, H 2.19, Si 2.34, Si 2.85", "next_site_eV": 1.65, "neighbours_there_Å": "H 1.80, C 2.05, Si 2.29", "guest_moves_Å": 2.8, "film's_largest_move_Å": 1.1, "lesser_sites_passed": 1}, {"top_eV": 2.4, "neighbours_at_the_top_Å": "H 1.58, Si 2.24", "next_site_eV": 1.72, "neighbours_there_Å": "H 1.56, Si 2.24, N 2.34", "guest_moves_Å": 3.0, "film's_largest_move_Å": 1.2, "lesser_sites_passed": 2}, {"top_eV": 2.22, "neighbours_at_the_top_Å": "H 1.82, N 2.16, N 2.56", "next_site_eV": 1.93, "neighbours_there_Å": "N 2.11, N 2.19, Si 2.32", "guest_moves_Å": 1.2, "film's_largest_move_Å": 1.1}], "film's_bonds_changed_at_the_end": {"broken": {"N–H": 1}, "made": {"Si–N": 2, "Si–C": 1, "Si–H": 1}}, "lasting_change_in_the_film_eV": -1.35}}}, "doubts": ["Some of these results are doubtful; see the notes after them."], "notes_on_the_results": {"doubts": ["At the lowest site in cell 1, the guest binds to or undoes a flaw of the cell's own (C with 5 bonds, N with 2 bonds), which may hold some of the charge, and may be rarer in a real film.", "At the lowest site in cell 2, the guest binds to or undoes a flaw of the cell's own (N with 4 bonds, Si with 5 bonds), which may hold some of the charge, and may be rarer in a real film.", "In cell 2 a clearly lower chain goes 9.5 Å, so the barrier depends much on the distance that is asked."]}, "run_times": ["further relaxations at one charge, in r²SCAN at the searches' cutoff, in our DFT code, 2 runs (133 atoms): 80 to 123 s each on one H100.", "a stretch of the search for hops, in r²SCAN at the searches' cutoff, in our DFT code, 6 runs (133 atoms): 420 to 1,616 s each on one H100.", "bands that could complete a lower chain, in r²SCAN at the searches' cutoff, in our DFT code (133 atoms): 46 s on one H100.", "single points in r²SCAN, with the search for lower states, in our DFT code, 8 runs (132 to 133 atoms): 121 to 427 s each on 8 vCPUs (AMD EPYC 9755).", "single points in r²SCAN, then r²SCAN+rVV10, then PBEsol, with the search for lower states, in our DFT code, 6 runs (133 atoms): 167 to 428 s each on 8 vCPUs (AMD EPYC 9755).", "single points in HSE06, then DD-PBE0, with the search for lower states, in our DFT code, 6 runs (133 atoms): 29 to 42 s each on one H100.", "relaxations of the film with the guest taken out, in r²SCAN at the searches' cutoff, in our DFT code, 3 runs (132 atoms): 168 to 209 s each on 4 vCPUs (AMD EPYC 9755).", "searches for saddles and their ends with a learned potential, and not DFT, 4 runs (133 atoms): 138 to 346 s each on one shared H100.", "saddles from proposed paths, in r²SCAN at the searches' cutoff, in our DFT code, 2 runs (133 atoms): 92 to 149 s each on one H100."]}